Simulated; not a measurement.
{"formula": "InGa4Sb5", "space_group": "R3m", "property": "electric field gradients and quadrupole couplings", "method": {"name": "r²SCAN+rVV10", "program": "dft", "known_error": "In our tests on 74 crystals, 83 quadrupole couplings of various elements lay typically 10% from the measured ones, and within 25% four times in five, though small ones can be far off."}, "notes": ["The gradients are for atoms at rest. Vzz is the tensor's principal value of largest size. A coupling is the size of eQVzz/h, for the isotope's tabulated quadrupole moment Q (Stone, IAEA, INDC(NDS)-0833, 2021). A site's number counts its element's sites in the structure's order.", "Spin–orbit coupling is left out, which can move the gradients at and beside In and Sb. In our tests it moved some heavy elements' by next to nothing, and Bi's in Bi₂Se₃ by over half.", "The remaining notes are on the crystal's structure and ground state.", "With spin–orbit coupling a gap in r²SCAN+rVV10 is usually too narrow, so it needn't be nearer the real one than the gap without."], "caution": "The crystal's structure or ground state is in some doubt; see the notes after the results.", "values": {"sites": {"In": {"Vzz_1e21_V_per_m2": 1.59, "asymmetry": 0.0, "isotope": "115In", "quadrupole_coupling_size_MHz": 29.8, "highest_NQR_line_MHz": 4.96}, "Ga1": {"Vzz_1e21_V_per_m2": -0.62, "asymmetry": 0.0, "isotope": "69Ga", "quadrupole_coupling_size_MHz": 2.58, "highest_NQR_line_MHz": 1.29}, "Ga2": {"Vzz_1e21_V_per_m2": -0.65, "asymmetry": 0.0, "isotope": "69Ga", "quadrupole_coupling_size_MHz": 2.68, "highest_NQR_line_MHz": 1.34}, "Ga3": {"Vzz_1e21_V_per_m2": 0.028, "asymmetry": 0.0, "isotope": "69Ga", "quadrupole_coupling_size_MHz": 0.116, "highest_NQR_line_MHz": 0.058}, "Ga4": {"Vzz_1e21_V_per_m2": -0.59, "asymmetry": 0.0, "isotope": "69Ga", "quadrupole_coupling_size_MHz": 2.43, "highest_NQR_line_MHz": 1.21}, "Sb1": {"Vzz_1e21_V_per_m2": -0.58, "asymmetry": 0.0, "Vzz_axis": "along c (towards a neighbouring In)", "isotope": "121Sb", "quadrupole_coupling_size_MHz": 7.56, "highest_NQR_line_MHz": 2.27}, "Sb2": {"Vzz_1e21_V_per_m2": -1.58, "asymmetry": 0.0, "Vzz_axis": "along c (towards a neighbouring Ga)", "isotope": "121Sb", "quadrupole_coupling_size_MHz": 20.8, "highest_NQR_line_MHz": 6.24}, "Sb3": {"Vzz_1e21_V_per_m2": -1.79, "asymmetry": 0.0, "Vzz_axis": "along c (towards a neighbouring Ga)", "isotope": "121Sb", "quadrupole_coupling_size_MHz": 23.5, "highest_NQR_line_MHz": 7.05}, "Sb4": {"Vzz_1e21_V_per_m2": 7.52, "asymmetry": 0.0, "Vzz_axis": "along c (towards a neighbouring Ga)", "isotope": "121Sb", "quadrupole_coupling_size_MHz": 98.7, "highest_NQR_line_MHz": 29.6}, "Sb5": {"Vzz_1e21_V_per_m2": -1.71, "asymmetry": 0.0, "Vzz_axis": "along c (towards a neighbouring Ga)", "isotope": "121Sb", "quadrupole_coupling_size_MHz": 22.5, "highest_NQR_line_MHz": 6.74}}}, "structure": {"cell": {"a": 4.373, "c": 53.734}, "sites": [["In", "3a", 0, 0, 0], ["Ga", "3a", 0, 0, 0.1988], ["Ga", "3a", 0, 0, 0.4017], ["Ga", "3a", 0, 0, 0.5973], ["Ga", "3a", 0, 0, 0.8002], ["Sb", "3a", 0, 0, 0.0523], ["Sb", "3a", 0, 0, 0.248], ["Sb", "3a", 0, 0, 0.4509], ["Sb", "3a", 0, 0, 0.6463], ["Sb", "3a", 0, 0, 0.8495]], "relaxed_in": "r²SCAN+rVV10", "starting_structure": "a calculated one from the Materials Project"}, "ground_state": {"method": "r²SCAN+rVV10", "program": "dft", "energy_above_hull_meV_per_atom": 15, "magnetic_order": "none"}, "notes_on_the_results": {"notes": ["By Löwdin's projections, Sb3's p orbital along the axis of Vzz holds 1.12 electrons, and the two across it 1.11 each on average; Sb4's p orbital along the axis of Vzz holds 1.12 electrons, and the two across it 1.19 each on average; Sb5's p orbital along the axis of Vzz holds 1.12 electrons, and the two across it 1.11 each on average. These counts move charge from anions to cations, so they compare only between sites with like neighbours, and to about 0.03 electron. In our tests an imbalance of under 0.2 electron followed the gradient poorly.", "The remaining notes are on the crystal's structure and ground state.", "In r²SCAN+rVV10, a gap as narrow as this crystal's is often half the real one, or less."]}, "run_times": {"this_property": ["r²SCAN+rVV10 single point with electric field gradients (10 atoms, 169 k-points): 25 s on 4 vCPUs (AMD EPYC).", "r²SCAN+rVV10 single point (10 atoms, 169 k-points): 36 s on 4 vCPUs (AMD EPYC).", "Together these used 4.1 vCPU-minutes."]}}